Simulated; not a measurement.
{"formula": "Cs3SrPb2F9", "space_group": "P-3m1", "property": "Bader charges", "method": {"name": "r²SCAN, with Bader's analysis of the density", "program": "our DFT code", "known_error": "In our tests on over 100 crystals, our DFT code's and VASP's mean charges of an element differed by 0.01 e in the median, and by about 0.3 e at most, in perchlorates, where our DFT code's match a calculation with all the electrons."}, "notes": ["A Bader charge is not an oxidation state: in a salt it's usually smaller, and in an alloy it also counts how the atoms share the space.", "Our own script averages the atoms' charges, and gives any maximum of the density on a bond between two like atoms of a non-metal or metalloid to those atoms.", "The values leave out spin–orbit coupling.", "The remaining notes are on the crystal's structure and ground state.", "Without spin–orbit coupling, the gap in r²SCAN of a halide of Tl or Pb is typically about 10% too narrow.", "With spin–orbit coupling a gap in r²SCAN is usually too narrow, so it needn't be nearer the real one than the gap without."], "structure": {"cell": {"a": 6.804, "c": 8.334}, "sites": [["Cs", "1a", 0, 0, 0], ["Cs", "2d", "1/3", "2/3", 0.329], ["Sr", "1b", 0, 0, 0.5], ["Pb", "2d", "1/3", "2/3", 0.8297], ["F", "3e", 0.5, 0, 0], ["F", "6i", 0.1647, 0.8353, 0.6648]], "relaxed_in": "r²SCAN", "starting_structure": "a calculated one from the Alexandria database"}, "values": {"mean_charges_e": {"Cs": 0.92, "Sr": 1.69, "Pb": 1.58, "F": -0.84}, "mean_basin_volumes_Å3": {"Cs": 37.7, "Sr": 16.5, "Pb": 20.9, "F": 18.1}}, "ground_state": {"method": "r²SCAN", "program": "our DFT code", "energy_above_hull_meV_per_atom": 16, "magnetic_order": "none"}, "run_times": {"this_property": ["Our DFT code, r²SCAN single point with Bader charges (15 atoms, 144 k-points): 29 s on 4 vCPUs (Intel Xeon)."]}}